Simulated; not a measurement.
{"material": "amorphous SiO₂/largely crystalline HfO₂ with an oxide layer of 50% Ag and 50% Mg", "family": "dipole layers between amorphous silica and largely crystalline hafnia", "design": {"dopant": "Mg", "codopant": "Ag", "share": 50}, "added_cations_1e14_per_cm2": {"Ag": 3.63, "Mg": 3.63}, "method": "Learned potentials made this structure. NEP89 quenched the two films, and PET-MAD relaxed them, and then, with every mass set to 25 u, melted the middle of the stack at 5000 K, held it at 3200 K for 4.5 ps, cooled it to 1400 K in 9 ps and then to 100 K, and relaxed it. r²SCAN at 500 eV (PAW, Γ point, dipole correction) then relaxed it for up to 12 steps, towards 0.12 eV/Å. Atoms tagged 0 stayed where the potentials put them, and those tagged 2 moved as one body. The undoped stacks' and crystalline oxides' values were calculated beforehand in the DFT code, with the same PAW files. A threshold shift is the vacuum step of a blank, which is the same stack with a layer of HfO₂, less this stack's.", "check_against_measurements": "This method missed its check: for six elements, differences between mean shifts were 0.32 V off, where 0.25 was allowed and predicting no change gives 0.44. That supports a large change's direction, and not its size. The other quantities are unchecked. No measured shift was compared for Ag.", "limits": "There is no silicon channel, gate metal or fixed charge, and the layer was put at the interface by hand. The potentials have no explicit long-range electrostatics. PET-MAD's energies favour large dipoles more than r²SCAN's do, so it probably exaggerates differences between layers. The slab's free faces can set its gap. The melt's height is fixed by an assumed volume for each oxide, which the added thickness mostly repeats.", "note": "This is one small glass. Its step scatters from glass to glass by 0.6 to 1.2 V, depending on the layer, so only the mean of many is a prediction. A state's shares are as the DFT code divides it among the atoms, and another division would give other shares.", "zero_of_the_shifts": "The blank only adds HfO₂ to HfO₂, which should shift nothing, yet its vacuum step lies 0.26 ± 0.05 V from that of the stack with no layer, for an unknown cause. So the zero of these shifts is unsure by about that much, and those from the blank were mostly more negative than the measured ones.", "threshold_shift_of_all_cells_V": {"mean": -0.776, "standard_error": 0.081, "cells": 123, "mean_from_the_stack_with_no_layer": -0.506}, "r2SCAN": {"vacuum_step_hafnia_less_silica_eV": -0.855, "slab_gap_eV": 2.566, "highest_filled_state_shares": {"O": 0.53, "Si": 0.01, "Hf": 0.01, "Ag": 0.44, "Mg": 0.01}, "lowest_empty_state_shares": {"O": 0.43, "Si": 0.03, "Hf": 0.05, "Ag": 0.46, "Mg": 0.04}, "threshold_shift_V": 0.308, "largest_force_left_eV_per_angstrom": 0.07, "dopants": {"Ag": {"effective_coordination_number": 3.45, "oxygen_bond_angstrom": 2.371, "share_of_its_oxygens_on_Si": 0.25, "share_of_its_oxygens_on_Hf": 0.92}, "Mg": {"effective_coordination_number": 4.07, "oxygen_bond_angstrom": 1.993, "share_of_its_oxygens_on_Si": 0.57, "share_of_its_oxygens_on_Hf": 0.5}}, "Si_O_Si_bridges": 40, "oxygens_on_one_Si": 16, "O_O_bonds": 0}, "structure_from_the_learned_potentials": {"cell_angstrom": [10.5, 10.5, 28.0], "elements": "O O Si Si O O O O O Si O O O Si Si Si O O Si O Si O O Si O Si O Si O O O O O O O Si Si O Si O Si Si Si O O O Si Si O Si O O O O Si O O Si O O O O O O Si O O O O O Si O Hf O O O O Hf Hf Hf O O O O O Hf O Hf O Hf O O O O Hf Hf O O Hf O O O Hf Hf Hf O O O O Hf O O Hf O O Hf Hf O O O O O O O O Hf O Hf O O O O Hf O O O Hf Hf O Hf O O Hf O O Ag Mg O Mg Mg Mg O Ag O Ag Ag O O", "tags": "01011100010100111110101100111011011000000010000101000001101110110101001122121222111121212111222212121112122211222112112212211112111212212221121211111111111111", "positions_angstrom": [[4.548, 9.423, 6.226], [9.77, 3.5, 9.383], [1.286, 8.733, 8.835], [10.33, 3.038, 10.86], [6.26, 8.502, 16.9], [2.972, 0.903, 10.165], [8.358, 1.677, 8.396], [8.595, 7.397, 7.69], [8.01, 4.345, 7.501], [4.769, 6.985, 10.108], [7.079, 8.586, 5.736], [0.296, 1.401, 10.862], [4.397, 6.359, 8.613], [4.321, 5.8, 7.116], [3.281, 8.628, 12.233], [8.104, 0.037, 18.138], [8.768, 8.379, 10.261], [5.143, 5.722, 14.064], [4.056, 5.851, 12.762], [0.946, 1.65, 8.378], [9.348, 7.285, 9.132], [2.76, 8.645, 8.148], [5.804, 1.35, 9.638], [0.379, 1.754, 15.391], [8.089, 6.135, 5.51], [7.242, 4.876, 6.157], [8.608, 6.06, 9.948], [4.227, 1.893, 9.744], [6.297, 7.517, 10.093], [6.336, 0.711, 5.254], [3.729, 8.146, 10.685], [3.097, 4.592, 12.808], [6.229, 2.314, 7.294], [5.82, 5.557, 16.624], [2.921, 2.021, 12.804], [0.662, 1.818, 6.767], [0.393, 9.435, 6.16], [3.767, 2.085, 8.228], [6.037, 2.273, 5.696], [2.039, 2.406, 6.192], [8.977, 3.139, 7.965], [6.831, 1.205, 8.294], [1.397, 0.863, 9.757], [0.237, 0.528, 5.861], [6.647, 10.227, 7.673], [4.456, 2.57, 5.555], [3.451, 2.866, 6.811], [7.724, 7.172, 10.853], [1.895, 8.942, 5.718], [2.796, 3.28, 11.888], [9.952, 2.892, 6.682], [6.951, 3.549, 5.184], [3.434, 4.455, 7.093], [9.718, 8.455, 5.567], [8.378, 7.651, 6.102], [3.975, 3.178, 10.693], [1.32, 3.646, 11.18], [3.227, 8.516, 6.574], [7.586, 6.86, 12.394], [9.216, 3.123, 12.027], [1.912, 9.442, 12.5], [3.613, 6.975, 6.246], [3.235, 7.201, 13.055], [3.24, 5.944, 16.141], [6.135, 9.835, 6.176], [4.782, 5.878, 11.321], [0.512, 7.299, 9.012], [1.137, 3.193, 15.63], [0.296, 9.447, 7.773], [5.799, 5.492, 6.55], [4.613, 5.252, 15.58], [1.138, 9.771, 10.025], [1.563, 0.122, 21.286], [5.398, 8.876, 20.807], [9.446, 3.144, 18.097], [0.194, 0.125, 22.759], [3.686, 8.781, 17.109], [9.4, 1.871, 22.386], [1.562, 7.122, 21.285], [9.4, 8.87, 22.389], [9.307, 2.184, 15.268], [9.427, 0.306, 19.073], [4.29, 0.23, 18.542], [0.806, 0.84, 14.16], [5.443, 7.125, 22.765], [7.845, 7.233, 17.217], [8.255, 0.121, 22.814], [2.43, 3.958, 16.966], [2.675, 1.872, 21.002], [10.091, 5.117, 18.661], [3.938, 4.171, 18.436], [6.796, 10.324, 19.092], [0.195, 7.124, 22.759], [8.254, 3.622, 22.813], [4.147, 8.87, 22.39], [6.811, 7.122, 21.291], [7.917, 1.19, 17.094], [0.148, 5.377, 20.802], [2.647, 0.042, 17.204], [7.923, 1.872, 21.003], [5.785, 2.468, 16.929], [8.71, 9.138, 17.494], [5.498, 5.426, 18.71], [1.562, 3.622, 21.285], [5.204, 8.832, 18.557], [8.254, 7.121, 22.816], [5.443, 0.124, 22.764], [7.924, 5.373, 21.002], [2.791, 2.09, 17.761], [4.804, 2.238, 18.625], [7.925, 8.871, 21.003], [5.443, 3.624, 22.765], [4.147, 5.371, 22.391], [7.751, 4.048, 14.849], [1.196, 3.672, 19.125], [4.148, 1.87, 22.392], [7.763, 3.185, 16.786], [6.657, 7.139, 19.098], [0.148, 8.876, 20.802], [5.397, 5.376, 20.808], [3.52, 0.59, 15.498], [0.194, 3.623, 22.757], [3.002, 3.622, 22.813], [8.738, 0.281, 13.026], [8.312, 7.008, 15.294], [0.376, 1.815, 18.698], [6.44, 3.616, 19.152], [6.812, 0.121, 21.292], [4.111, 6.988, 18.762], [8.228, 5.159, 17.581], [9.457, 7.076, 18.58], [3.003, 0.121, 22.814], [2.455, 7.236, 17.559], [0.148, 1.876, 20.8], [2.676, 8.872, 20.999], [1.455, 0.044, 19.147], [9.399, 5.372, 22.387], [6.811, 3.622, 21.291], [5.396, 1.877, 20.807], [8.213, 2.194, 13.559], [1.386, 7.299, 19.233], [3.002, 7.121, 22.812], [10.468, 8.881, 18.7], [2.675, 5.372, 21.001], [1.001, 5.502, 17.259], [9.897, 5.017, 15.446], [2.743, 0.382, 13.696], [0.638, 0.957, 16.806], [0.171, 0.007, 12.477], [7.317, 5.851, 14.035], [4.876, 2.012, 15.15], [4.002, 3.752, 15.54], [5.28, 9.055, 15.01], [1.206, 8.81, 17.108], [8.409, 8.909, 14.185], [6.478, 10.245, 12.624], [6.345, 1.844, 13.876], [4.391, 9.572, 12.982]]}, "structure_after_r2SCAN": {"cell_angstrom": [10.5, 10.5, 28.0], "elements": "O O Si Si O O O O O Si O O O Si Si Si O O Si O Si O O Si O Si O Si O O O O O O O Si Si O Si O Si Si Si O O O Si Si O Si O O O O Si O O Si O O O O O O Si O O O O O Si O Hf O O O O Hf Hf Hf O O O O O Hf O Hf O Hf O O O O Hf Hf O O Hf O O O Hf Hf Hf O O O O Hf O O Hf O O Hf Hf O O O O O O O O Hf O Hf O O O O Hf O O O Hf Hf O Hf O O Hf O O Ag Mg O Mg Mg Mg O Ag O Ag Ag O O", "tags": "01011100010100111110101100111011011000000010000101000001101110110101001122121222111121212111222212121112122211222112112212211112111212212221121211111111111111", "positions_angstrom": [[4.548, 9.423, 6.226], [9.824, 3.535, 9.325], [1.286, 8.733, 8.835], [10.414, 3.086, 10.792], [6.61, 8.475, 16.506], [2.998, 0.958, 10.194], [8.358, 1.677, 8.396], [8.595, 7.397, 7.69], [8.01, 4.345, 7.501], [4.836, 7.031, 10.028], [7.079, 8.586, 5.736], [0.342, 1.448, 10.826], [4.397, 6.359, 8.613], [4.321, 5.8, 7.116], [3.444, 8.683, 12.116], [8.459, 0.048, 17.741], [8.801, 8.438, 10.201], [5.403, 5.632, 13.803], [4.246, 5.923, 12.635], [0.946, 1.65, 8.378], [9.362, 7.304, 9.116], [2.76, 8.645, 8.148], [5.815, 1.355, 9.63], [0.637, 1.833, 15.083], [8.089, 6.135, 5.51], [7.242, 4.876, 6.157], [8.598, 6.103, 9.933], [4.256, 1.933, 9.736], [6.331, 7.646, 9.966], [6.336, 0.711, 5.254], [3.749, 8.13, 10.578], [3.115, 4.809, 12.63], [6.229, 2.314, 7.294], [6.174, 5.454, 16.303], [3.204, 2.226, 12.756], [0.662, 1.818, 6.767], [0.393, 9.435, 6.16], [3.767, 2.085, 8.228], [6.037, 2.273, 5.696], [2.039, 2.406, 6.192], [8.977, 3.139, 7.965], [6.831, 1.205, 8.294], [1.436, 0.888, 9.744], [0.237, 0.528, 5.861], [6.647, 10.227, 7.673], [4.456, 2.57, 5.555], [3.451, 2.866, 6.811], [7.72, 7.264, 10.774], [1.895, 8.942, 5.718], [2.905, 3.423, 11.799], [9.952, 2.892, 6.682], [6.951, 3.549, 5.184], [3.434, 4.455, 7.093], [9.718, 8.455, 5.567], [8.378, 7.651, 6.102], [4.033, 3.296, 10.566], [1.406, 3.684, 11.098], [3.227, 8.516, 6.574], [7.56, 6.975, 12.308], [9.292, 3.243, 11.923], [2.039, 9.403, 12.415], [3.613, 6.975, 6.246], [3.589, 7.33, 13.038], [3.603, 5.911, 15.854], [6.135, 9.835, 6.176], [4.953, 5.907, 11.195], [0.512, 7.299, 9.012], [1.43, 3.241, 15.355], [0.296, 9.447, 7.773], [5.799, 5.492, 6.55], [4.932, 5.155, 15.308], [1.163, 9.795, 10.014], [1.96, 0.129, 20.884], [5.795, 8.883, 20.404], [9.738, 3.159, 17.868], [0.591, 0.133, 22.356], [4.032, 8.79, 16.727], [9.797, 1.879, 21.984], [1.959, 7.129, 20.882], [9.797, 8.877, 21.986], [9.594, 2.323, 15.006], [9.766, 0.307, 18.7], [4.609, 0.204, 18.192], [1.02, 0.961, 13.815], [5.84, 7.132, 22.363], [8.23, 7.254, 16.879], [8.652, 0.129, 22.412], [2.724, 3.97, 16.692], [3.072, 1.879, 20.6], [10.442, 5.145, 18.296], [4.269, 4.148, 18.136], [7.16, 10.299, 18.696], [0.592, 7.132, 22.357], [8.651, 3.63, 22.411], [4.544, 8.878, 21.988], [7.208, 7.129, 20.889], [8.229, 1.219, 16.731], [0.544, 5.385, 20.399], [2.954, 0.032, 16.845], [8.32, 1.879, 20.6], [6.031, 2.372, 16.576], [9.079, 9.167, 17.077], [5.783, 5.446, 18.351], [1.959, 3.629, 20.883], [5.555, 8.839, 18.159], [8.651, 7.128, 22.413], [5.84, 0.131, 22.361], [8.32, 5.38, 20.6], [3.095, 2.069, 17.432], [5.101, 2.202, 18.263], [8.322, 8.878, 20.6], [5.84, 3.631, 22.363], [4.544, 5.378, 21.989], [7.809, 3.953, 14.626], [1.567, 3.696, 18.709], [4.544, 1.878, 21.99], [7.978, 3.235, 16.596], [7.017, 7.123, 18.7], [0.545, 8.883, 20.4], [5.794, 5.384, 20.405], [3.77, 0.574, 15.145], [0.591, 3.63, 22.355], [3.399, 3.63, 22.411], [8.899, 0.276, 12.874], [8.673, 6.935, 14.957], [0.698, 1.838, 18.313], [6.85, 3.63, 18.678], [7.209, 0.128, 20.889], [4.452, 7.008, 18.383], [8.673, 5.203, 17.152], [9.804, 7.113, 18.266], [3.4, 0.129, 22.411], [2.788, 7.259, 17.166], [0.544, 1.884, 20.398], [3.073, 8.879, 20.596], [1.792, 0.043, 18.763], [9.796, 5.379, 21.985], [7.208, 3.63, 20.889], [5.793, 1.884, 20.405], [8.355, 2.213, 13.397], [1.761, 7.342, 18.847], [3.398, 7.129, 22.41], [10.823, 8.908, 18.314], [3.072, 5.379, 20.598], [1.339, 5.556, 16.914], [10.247, 5.071, 14.958], [2.929, 0.48, 13.386], [0.926, 0.961, 16.444], [0.279, -0.072, 12.34], [7.52, 5.784, 13.841], [5.089, 1.996, 14.767], [4.273, 3.696, 15.259], [5.607, 9.166, 14.646], [1.533, 8.816, 16.704], [8.569, 8.892, 13.932], [6.68, 10.252, 12.252], [6.485, 1.801, 13.461], [4.548, 9.745, 12.647]]}, "run_times": ["melt and quench of 2 cells with the learned potential PET-MAD, 64 runs (158 atoms): 2,712 to 5,168 s each on 4 vCPUs (AMD EPYC, Intel Xeon).", "r²SCAN relaxation, 124 runs (158 atoms): 103 to 993 s each on 16 vCPUs (AMD EPYC, Intel Xeon).", "HSE06 single point, 3 runs (158 atoms): 887 to 1,082 s each on 16 vCPUs (Intel Xeon)."]}